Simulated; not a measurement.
{"formula": "Na3SbTe3", "space_group": "P2_13", "property": "band gap under pressure", "method": {"name": "r²SCAN+rVV10, from cells of slightly less and more volume with the shape and atoms relaxed, at 0 K", "program": "dft", "known_error": "In our tests of r²SCAN on nine mostly stiff crystals without moments, the gap's dE/d ln V was on average 1.0 eV from the measured one and its dE/dP 7 meV per GPa, though a soft crystal's error per GPa can be many times that."}, "notes": ["The slopes leave out spin–orbit coupling, which can change them.", "The remaining notes are on the crystal's structure and ground state.", "The gap in r²SCAN+rVV10 is typically 20 to 30% too narrow, by our tests.", "With spin–orbit coupling a gap in r²SCAN+rVV10 is usually too narrow, so it needn't be nearer the real one than the gap without."], "caution": "The crystal's structure or ground state is in some doubt; see the notes after the results.", "values": {"gap_slope_with_pressure_meV_per_GPa": -57.6, "gap_slope_with_log_volume_eV": 1.06, "least_direct_gap_slope_with_log_volume_eV": 1.17, "hydrostatic_bulk_modulus_GPa": 18.4}, "structure": {"cell": {"a": 9.531}, "sites": [["Na", "4a", 0.068, 0.068, 0.068], ["Na", "4a", 0.5781, 0.5781, 0.5781], ["Na", "4a", 0.8376, 0.8376, 0.8376], ["Sb", "4a", 0.288, 0.288, 0.288], ["Te", "12b", 0.0079, 0.2468, 0.3695]], "relaxed_in": "r²SCAN+rVV10", "starting_structure": "a calculated one from the Materials Project"}, "ground_state": {"method": "r²SCAN+rVV10", "program": "dft", "energy_above_hull_meV_per_atom": 9, "band_gap_eV": 1.74, "band_gap_with_spin_orbit_eV": 1.57, "magnetic_order": "none"}, "notes_on_the_results": {"notes": ["With 2% less and more volume (steps of 0.02 in ln V), and the shape and atoms relaxed, the pressure changes by +0.39 and −0.35 GPa, which is a bulk modulus of 18.4 GPa.", "The r²SCAN+rVV10 gap changes by −21 meV when squeezed and by +21 meV when stretched, so dE/d ln V is 1.06 eV and dE/dP is −57.6 meV per GPa.", "The least direct gap changes by −25 meV when squeezed and by +22 meV when stretched, so its dE/d ln V is 1.17 eV and its dE/dP is −63.8 meV per GPa.", "The remaining notes are on the crystal's structure and ground state.", "The ground state's band edges weren't searched for again with spin–orbit coupling, so its gap with that may be too wide."]}, "run_times": {"this_property": ["r²SCAN+rVV10 relaxation in a fixed cell, 3 runs (28 atoms, 54 k-points): from 27 s (1 step) to 1.9 min (5 steps) on 16 vCPUs (Intel Xeon), summing to 3.2 min.", "r²SCAN+rVV10 single point with band energies, 3 runs (28 atoms, 3×3×3 k-mesh, bands at 29 k-points): 48 to 87 s each on 16 vCPUs (Intel Xeon), summing to 3.2 min.", "Together these used 1.7 vCPU-hours."]}}